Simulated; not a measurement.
{"formula": "LiPbRu2O8", "space_group": "C2/m", "property": "electric field gradients and quadrupole couplings", "method": {"name": "r²SCAN", "program": "dft", "known_error": "In our tests on 74 crystals, none a known magnet or with a U, 83 quadrupole couplings lay typically 10% from the measured ones, but small ones can be far off, and in four salts with nearly degenerate d orbitals Fe's Mössbauer splittings were mostly 1.6 to 3 times too large."}, "notes": ["The gradients are for atoms at rest. Vzz is the tensor's principal value of largest size. A coupling is the size of eQVzz/h, for the isotope's tabulated quadrupole moment Q (Stone, IAEA, INDC(NDS)-0833, 2021). A site's number counts its element's sites in the structure's order.", "Spin–orbit coupling is left out, which can move the gradients at and beside Pb. In our tests it moved some heavy elements' by next to nothing, and Bi's in Bi₂Se₃ by over half.", "We haven't compared a gradient at Pb with measurement, so the known error doesn't cover it.", "The gradients are those of the magnetic state, whose order, uneven filling of the orbitals or slight distortion can give a site a gradient or an asymmetry that the structure's symmetry forbids. Where it makes a site's atoms differ, the largest is given. An NQR line leaves out the hyperfine field of that order, which would split it.", "The remaining notes are on the crystal's structure and ground state.", "Without a U, r²SCAN can turn an insulating oxide or halide with moments into a metal.", "The magnetic orders were compared without spin–orbit coupling, which is strong on Ru, and can change which is lowest.", "r²SCAN can give a metal moments that are too large, or that the real one lacks, and can choose the wrong order."], "caution": "Some of these results are doubtful; see the notes after them.", "structure": {"cell": {"a": 8.59, "b": 5.871, "c": 7.191, "beta": 91.94}, "sites": [["Li", "2a", 0, 0, 0], ["Pb", "2c", 0, 0, 0.5], ["Ru", "4i", 0.3702, 0, 0.22], ["O", "4i", 0.2339, 0, 0.0408], ["O", "4i", 0.2855, 0, 0.4396], ["O", "8j", 0.0171, 0.2491, 0.7805]], "relaxed_in": "r²SCAN", "starting_structure": "a calculated one from the Alexandria database"}, "values": {"sites": {"Li": {"Vzz_1e21_V_per_m2": -0.06, "asymmetry": 0.46, "Vzz_axis": "towards a neighbouring O", "isotope": "7Li", "quadrupole_coupling_size_MHz": 0.059, "highest_NQR_line_MHz": 0.031}, "Pb": {"Vzz_1e21_V_per_m2": -13.2, "asymmetry": 0.3}, "Ru": {"Vzz_1e21_V_per_m2": 2.09, "asymmetry": 0.16, "isotope": "101Ru", "quadrupole_coupling_size_MHz": 23.3, "highest_NQR_line_MHz": 6.95}, "O1": {"Vzz_1e21_V_per_m2": 7.33, "asymmetry": 0.3, "isotope": "17O", "quadrupole_coupling_size_MHz": 4.54, "highest_NQR_line_MHz": 1.34}, "O2": {"Vzz_1e21_V_per_m2": 8.65, "asymmetry": 0.01, "isotope": "17O", "quadrupole_coupling_size_MHz": 5.36, "highest_NQR_line_MHz": 1.61}, "O3": {"Vzz_1e21_V_per_m2": 8.31, "asymmetry": 0.44, "isotope": "17O", "quadrupole_coupling_size_MHz": 5.14, "highest_NQR_line_MHz": 1.49}}}, "ground_state": {"method": "r²SCAN", "program": "dft", "energy_above_hull_meV_per_atom": 99, "magnetic_order": "ferromagnetic"}, "notes_on_the_results": {"notes": ["At Pb, Ru, O1, O2 and O3, a coarser mesh of k-points may change the gradient by up to a quarter, or by 0.04 × 10²¹ V/m² where it is small."]}, "run_times": {"this_property": ["r²SCAN single point with electric field gradients, 2 runs (12 atoms, spin-polarised): 38 s (480 k-points) and 63 s (1,008 k-points) on 16 vCPUs (Intel Xeon)."]}}